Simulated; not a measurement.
{"formula": "Ni2Pt", "space_group": "Fmm2", "property": "band gap", "method": {"name": "HSE06, without phonons or spin–orbit coupling", "program": "dft", "known_error": "In our tests HSE06 closed several narrow gaps, of up to 0.3 eV, and an optical one of 0.75 eV. A zero can also be false where the real crystal has a lower symmetry."}, "notes": ["The remaining notes are on the crystal's structure and ground state.", "r²SCAN can give a metal moments that are too large, or that the real one lacks, and can choose the wrong order."], "values": {"band_gap_eV": 0.0}, "structure": {"cell": {"a": 5.242, "b": 7.262, "c": 15.584}, "sites": [["Ni", "4a", 0, 0, 0], ["Ni", "4a", 0, 0, 0.1562], ["Ni", "4a", 0, 0, 0.3326], ["Ni", "4a", 0, 0, 0.6585], ["Ni", "8b", 0.25, 0.25, 0.0778], ["Ni", "8b", 0.25, 0.25, 0.4172], ["Pt", "4a", 0, 0, 0.4972], ["Pt", "4a", 0, 0, 0.8381], ["Pt", "8b", 0.25, 0.25, 0.2414]], "relaxed_in": "r²SCAN", "starting_structure": "a calculated one from the Alexandria database"}, "ground_state": {"method": "r²SCAN", "program": "dft", "energy_above_hull_meV_per_atom": 33, "band_gap_eV": 0.0, "band_gap_with_spin_orbit_eV": 0.0, "magnetic_order": "ferromagnetic"}, "notes_on_the_results": {"notes": ["Neither spin has a gap at the Fermi level in HSE06.", "The remaining notes are on the crystal's structure and ground state.", "Another structure of this formula, one from Alexandria in space group Cmcm, lies 26 meV per atom below the crystal."]}, "run_times": {"this_property": ["HSE06 single point with band energies (12 atoms, 96 k-points, bands at 11 k-points, spin-polarised): 3.0 min on 16 vCPUs (Intel Xeon).", "HSE06 single point (12 atoms, 96 k-points, spin-polarised): 61 s on 16 vCPUs (AMD EPYC).", "Together these used 65 vCPU-minutes."]}}